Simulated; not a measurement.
{"series": "Adatoms on two layers of pseudomorphic Ru on Pt(111)", "what_changes": "the adatom", "about": "These values are gathered from the members' own records, and the series may have further members that aren't given here. A pair of members is compared in the methods that have both. The methods disagree on it if two put it in opposite orders, each by more than any stated margin, and it's otherwise too close to tell if one is within that margin. Signs are counted likewise. A percentage is null where the mean size is within the margin. Agreement between methods doesn't show that they're right.", "quantities": [{"quantity": "barrier for hopping, in the easiest direction, in eV", "methods_and_checks": ["Plane-wave PAW in the DFT code. Sites and paths were searched on a learned potential that was corrected to each member's first method, and were converged in every semilocal one, while any hybrid's values are single points. A barrier for hopping is the highest saddle on the lowest route that was found from the adatom's lowest site to a copy of it, less that site's energy. On flat faces, mostly of metals, r²SCAN+rVV10's barriers have a median error of 26% against 87 measurements, which misses our mark of 20%. No strained, capped, alloyed or partly covered metal was among them."], "members": [{"member": "Co", "r²SCAN+rVV10": 0.265, "PBEsol": 0.379, "RPBE": 0.296}, {"member": "Cu", "r²SCAN+rVV10": 0.13, "PBEsol": 0.136, "RPBE": 0.097}, {"member": "Mo", "note": "Its own record lists a doubt.", "r²SCAN+rVV10": 0.657, "PBEsol": 0.639, "RPBE": 0.584}, {"member": "Ru", "r²SCAN+rVV10": 0.589, "PBEsol": 0.635, "RPBE": 0.592}, {"member": "W", "note": "Its own record lists a doubt.", "r²SCAN+rVV10": 0.656, "PBEsol": 0.641, "RPBE": 0.586}, {"member": "Pt", "r²SCAN+rVV10": 0.486, "PBEsol": 0.47, "RPBE": 0.382}], "agreement": {"margin": 0.02, "all methods": {"on_each_member's_sign": {"agree": 6, "disagree": 0}, "on_each_pair's_order": {"agree": 12, "disagree": 0, "too_close_to_tell": 3}}, "PBEsol against r²SCAN+rVV10": {"on_each_member's_sign": {"agree": 6, "disagree": 0}, "on_each_pair's_order": {"agree": 12, "disagree": 0, "too_close_to_tell": 3}, "mean_difference": 0.0195, "mean_absolute_difference_as_percent_of_the_mean_size": 7.7, "mean_absolute_difference_in_changes_between_members_as_percent_of_their_mean_size": 22.2}, "RPBE against r²SCAN+rVV10": {"on_each_member's_sign": {"agree": 6, "disagree": 0}, "on_each_pair's_order": {"agree": 12, "disagree": 0, "too_close_to_tell": 3}, "mean_difference": -0.041, "mean_absolute_difference_as_percent_of_the_mean_size": 11.3, "mean_absolute_difference_in_changes_between_members_as_percent_of_their_mean_size": 24.0}}}, {"quantity": "adsorption energy, in eV", "methods_and_checks": ["Plane-wave PAW in the DFT code. Sites and paths were searched on a learned potential that was corrected to each member's first method, and were converged in every semilocal one, while any hybrid's values are single points. An adsorption energy is from the clean slab and the free atom, and is negative where the atom binds. Against 26 measured adsorption energies of metal atoms, nearly all on metals, r²SCAN+rVV10's median error is 26% (0.53 eV; always guessing the measured median gives 15%), and it binds too strongly in 21. That misses our mark of 10%."], "members": [{"member": "Co", "r²SCAN+rVV10": -3.974, "PBEsol": -4.803, "RPBE": -3.491}, {"member": "Cu", "r²SCAN+rVV10": -3.532, "PBEsol": -3.54, "RPBE": -2.68}, {"member": "Mo", "note": "Its own record lists a doubt.", "r²SCAN+rVV10": -4.9, "PBEsol": -6.023, "RPBE": -4.644}, {"member": "Ru", "r²SCAN+rVV10": -5.324, "PBEsol": -6.367, "RPBE": -4.861}, {"member": "W", "note": "Its own record lists a doubt.", "r²SCAN+rVV10": -6.706, "PBEsol": -7.596, "RPBE": -6.178}, {"member": "Pt", "r²SCAN+rVV10": -5.692, "PBEsol": -5.965, "RPBE": -4.723}], "agreement": {"margin": 0.02, "all methods": {"on_each_member's_sign": {"agree": 6, "disagree": 0}, "on_each_pair's_order": {"agree": 13, "disagree": 2}}, "PBEsol against r²SCAN+rVV10": {"on_each_member's_sign": {"agree": 6, "disagree": 0}, "on_each_pair's_order": {"agree": 13, "disagree": 2}, "mean_difference": -0.694, "mean_absolute_difference_as_percent_of_the_mean_size": 13.8, "mean_absolute_difference_in_changes_between_members_as_percent_of_their_mean_size": 37.0}, "RPBE against r²SCAN+rVV10": {"on_each_member's_sign": {"agree": 6, "disagree": 0}, "on_each_pair's_order": {"agree": 14, "disagree": 1}, "mean_difference": 0.592, "mean_absolute_difference_as_percent_of_the_mean_size": 11.8, "mean_absolute_difference_in_changes_between_members_as_percent_of_their_mean_size": 22.3}}}]}